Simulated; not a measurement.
{"formula": "K2SeBr2Cl4", "space_group": "I4/mmm", "property": "spin–orbit splittings at the band edges", "method": {"name": "r²SCAN with spin–orbit coupling", "program": "dft", "known_error": "In our tests on 11 semiconductors with no atom heavier than tellurium, r²SCAN's split-off energies were typically 5% under the measured ones (in Carrier and Wei, arXiv:cond-mat/0403409), while its gaps are usually too narrow, and its spin splittings have had only one test against measurement (Sakano et al., arXiv:1205.3005)."}, "notes": ["The bands, and so the gap, were made self-consistent with spin–orbit coupling, with no atom moved.", "The crystal has an inversion, which with time reversal keeps every level twofold, so no band's spins are split.", "Coordinates of k are in the reciprocal axes of the conventional cell.", "The remaining notes are on the crystal's structure and ground state.", "The gap of a halide in r²SCAN+rVV10 is typically 25 to 35% too narrow, by our tests."], "structure": {"cell": {"a": 7.014, "c": 10.1}, "sites": [["K", "4d", 0, 0.5, 0.25], ["Se", "2a", 0, 0, 0], ["Br", "4e", 0, 0, 0.254], ["Cl", "8h", 0.2427, 0.2427, 0]], "relaxed_in": "r²SCAN+rVV10", "starting_structure": "a calculated one from the Alexandria database"}, "values": {"r²SCAN_gap_without_the_coupling_eV": 2.08, "r²SCAN_gap_with_the_coupling_eV": 2.06, "valence_top_at": "near k = (0.02, 0.01, 1)", "conduction_bottom_at": "zone-boundary point k = (0.5, 0, 0.5)", "valence_spin_splitting_meV": 0, "valence_spin_splitting_coefficient_α_eV_Å": 0, "conduction_spin_splitting_meV": 0, "conduction_spin_splitting_coefficient_α_eV_Å": 0}, "ground_state": {"method": "r²SCAN+rVV10", "program": "dft", "energy_above_hull_meV_per_atom": 7, "magnetic_order": "none"}, "notes_on_the_results": {"notes": ["Without the coupling, neither edge is a threefold level that lies clear of the other bands, so no split-off energy is given."]}, "run_times": {"this_property": ["r²SCAN single point, 2 runs (9 atoms): 9 s (75 k-points) and 13 s (200 k-points) on 4 vCPUs (Intel Xeon).", "r²SCAN single point with band energies, 2 runs (9 atoms, 75 k-points): 8 s (bands at 19 k-points) and 10 s (bands at 42 k-points) on 4 vCPUs (Intel Xeon).", "r²SCAN+SOC single point with band energies (9 atoms, 75 k-points, with a search for the band edges over many further k-points): 15 s on 16 vCPUs (Intel Xeon).", "Together these used 6.7 vCPU-minutes."]}}